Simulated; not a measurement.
{"film": "amorphous Sc₂O₃", "guest": "Ir", "method": "Plane-wave PAW DFT in our DFT code, at Γ, in fixed periodic cells with one added atom of the guest. Many starts were proposed by a learned potential, and r²SCAN found every structure here, with a cutoff of 330 eV, coarse grids and a held total spin. Energies are single points at those structures, with a free spin and the program's search for lower electronic states, in r²SCAN, r²SCAN+rVV10 and PBEsol at 570 eV, and in HSE06 and DD-PBE0 at 510 eV. (The cutoffs are smooth, and the program's warnings quote their upper ends, 10% higher.) Another method may prefer another site, spin or path than r²SCAN's. DD-PBE0 is PBE0 with 1/ε∞ of exact exchange, here 0.23. A full shell with a wide gap was tested for a magnetic state only in r²SCAN. There is no spin–orbit coupling, and no thermal or zero-point term. A cell's highest filled and lowest empty Kohn–Sham levels are given where they lie at the guest, shifted for its images, which can put them outside the gap.", "cells": "The film is modelled by 6 periodic cells, with no surface, which were chosen from 11 for a low energy and a wide gap. First the learned potential PET-MAD-S 1.6 quenched them from the melt at a median rate of about 300 K/ps, with springs to keep hot anions from pairing. r²SCAN, in an earlier build of our DFT code, then aged each by keeping whichever of over 100 local disturbances lowered it, and r²SCAN+rVV10 relaxed it to zero stress. This record uses 2 of them.", "check_against_measurements": "We found no measured energy of solution or charge level to check these against. Ten ions' bonds in silica, two silicate glasses and As₂Se₃ were a mean of 3.7% from those in X-ray absorption, and mostly too long, which missed our mark of 3%. The measured ions have compensating charges nearby, which these lack, and six are in a glass of another composition.", "known_errors": "Cells scatter by a median 0.14 eV, and in 10 trials another seed's first search moved the stablest energy by a mean of 0.15 eV (each about 6% of a typical one), and at worst by 0.65 eV. In cells four times as large, 9 energies at charge +1 moved by a mean of 0.02 eV (about 1%), 16 at +2 by 0.10 eV (2%), and 10 at higher charges by 0.25 eV (5%), and at worst by 0.53 eV. About a tenth of charged sites have a potential that is centred away from the guest, and can be further off. VASP's r²SCAN, at the same structures, differed from 21 energies of solution by a mean of 0.04 eV (1.5%). A search twice as hard found a site over 0.1 eV lower for 16 of 81 charges, and ended that much higher for 3. Real films have rarer and deeper sites, and other defects, than a few small cells do, and their density may differ.", "film_alone": {"atoms_in_a_cell": {"O": 63, "Sc": 42}, "density_g_per_cm3": 3.88, "r²SCAN_permittivity_at_Γ_as_a_median_of_three_cells": {"static": 20.17, "optical": 4.29}, "gap_at_Γ_eV": {"r²SCAN": 4.35, "r²SCAN+rVV10": 4.34, "PBEsol": 3.83, "HSE06": 5.58, "DD-PBE0": 6.14}}, "definitions": "An energy of solution is that of moving one atom from its own crystal (fcc Ir, relaxed in each semilocal method on a dense mesh), or from the vacuum, to the lowest site found in a cell. Any electrons go to or from the middle of that method's gap. A real contact sets another Fermi level, and each eV higher adds the charge × 1 eV, so a negative energy needn't mean that the metal dissolves. A charge is the whole cell's, and needn't be the guest's oxidation state. Its images are corrected by Kumagai and Oba's scheme. Charges from −1 to +3 were tried. A learned potential relaxed over 100 starts in a cell, in its voids and its bonds, and at each charge r²SCAN relaxed the lowest few and some others. In cell 2 r²SCAN also started from low sites found there for Rh and Ag. The guest replaces no atom, so a slow reaction with the film could end lower. A charge has values only if r²SCAN leaves no loose electron, hole or spin in the film in at least half of the cells, though the film's own bonds may take up or give a pair of electrons. A level under 0 or over the gap lies in a band. Two of the film's atoms count as bonded up to 0.33 Å over their covalent radii's sum, unless both are Si, Ge, B or P and they share two or more N, O or C neighbours. A bond is listed as broken or made only if their distance also changes by over 0.5 Å, and a metal's contacts with metals, Si or Ge aren't listed.", "stablest_charge_at_mid-gap": {"r²SCAN": "+1", "r²SCAN+rVV10": "+1", "PBEsol": "+1", "HSE06": "+1", "DD-PBE0": "+1"}, "its_mean_energy_of_solution_eV": {"from_its_crystal": {"r²SCAN": 2.75, "r²SCAN+rVV10": 2.68, "PBEsol": 2.6}, "from_the_free_atom": {"r²SCAN": -4.35, "r²SCAN+rVV10": -4.89, "PBEsol": -5.78, "HSE06": -3.93, "DD-PBE0": -3.95}}, "references'_moments_μB": {"the_free_atom": 3.0}, "mean_charge_levels_over_the_valence_edge_eV": {"r²SCAN": {"+3/+2": 1.75, "+2/+1": 1.83, "+1/−1": 2.73}, "r²SCAN+rVV10": {"+3/+2": 1.74, "+2/+1": 1.82, "+1/−1": 2.71}, "PBEsol": {"+3/+1": 1.47, "+1/−1": 2.51}, "HSE06": {"+3/+2": 2.44, "+2/+1": 2.57, "+1/−1": 3.64}, "DD-PBE0": {"+3/+2": 2.72, "+2/+1": 2.84, "+1/−1": 3.89}}, "methods_agree_on": {"the_stablest_charge": true, "the_sign_from_its_crystal": true, "the_sign_from_the_free_atom": true}, "by_charge": {"−1": {"mean_from_its_crystal_eV": {"r²SCAN": 3.86, "r²SCAN+rVV10": 3.76, "PBEsol": 3.79}, "mean_from_the_free_atom_eV": {"r²SCAN": -3.25, "r²SCAN+rVV10": -3.81, "PBEsol": -4.58, "HSE06": -2.24, "DD-PBE0": -2.3}, "r²SCAN_lowest_sites": {"cell 1": {"from_its_crystal_eV": 4.09, "charge_correction_in_that_eV": 0.12, "film's_bonds_changed": {"broken": {"Sc–O": 1}, "made": {"Sc–O": 1}}, "neighbours_Å": "O 2.00, O 2.02, Sc 2.65, Sc 2.78", "guest's_Bader_charge_e": -0.49, "cell's_moment_μB": 0, "highest_filled_level": {"over_the_film's_valence_edge_eV": 2.24, "share_on_the_guest": 0.66}, "atoms_within_3.6_Å_of_the_guest_xyz": "O 0.53 0.55 1.85; O -0.17 -0.50 -1.95; Sc -1.03 1.49 -1.93; Sc -0.93 -0.75 2.41; Sc -0.06 2.37 1.43; Sc -2.67 0.72 0.28; O 2.47 -1.45 -0.05; Sc 1.28 -2.08 -1.59; Sc 2.30 -0.53 1.78; O -1.60 2.52 -0.19; O 1.00 1.96 -2.17; O -0.25 -3.14 -0.61; O 3.05 1.02 0.48; O -2.97 -1.38 0.54; O -2.85 0.40 -1.71; O 0.97 -1.84 2.75"}, "cell 2": {"from_its_crystal_eV": 3.62, "charge_correction_in_that_eV": 0.09, "film's_bonds_changed": {"broken": {"Sc–O": 9}, "made": {"Sc–O": 14}}, "neighbours_Å": "O 2.04, O 2.10, Sc 2.51, Sc 2.67, Sc 2.98", "guest's_Bader_charge_e": -0.47, "cell's_moment_μB": 0, "highest_filled_level": {"over_the_film's_valence_edge_eV": 1.94, "share_on_the_guest": 0.67}, "atoms_within_3.6_Å_of_the_guest_xyz": "O 0.28 0.13 -2.02; O -0.34 -0.21 2.06; Sc -1.90 -1.33 0.97; Sc -0.38 -1.90 -1.83; Sc -1.71 0.96 -1.89; O 2.43 -0.06 1.26; Sc 1.14 1.29 2.19; O 0.13 2.60 1.00; Sc 2.37 -1.78 0.31; O -3.09 -0.42 -0.47; O 1.21 -2.84 -1.08; Sc 1.26 1.77 -2.65; O -2.53 2.30 -0.56; O -1.50 -3.16 -0.02"}}}, "0": {"mean_from_its_crystal_eV": {"r²SCAN": 3.56, "r²SCAN+rVV10": 3.49, "PBEsol": 3.55}, "mean_from_the_free_atom_eV": {"r²SCAN": -3.54, "r²SCAN+rVV10": -4.08, "PBEsol": -4.82, "HSE06": -2.9, "DD-PBE0": -2.93}, "r²SCAN_lowest_sites": {"cell 1": {"from_its_crystal_eV": 3.68, "film's_bonds_changed": {"broken": {"Sc–O": 9}, "made": {"Sc–O": 7}}, "neighbours_Å": "O 2.02, O 2.09, O 2.23, Sc 2.58", "guest's_Bader_charge_e": -0.02, "cell's_moment_μB": 1.0, "guest's_Hirshfeld_moment_μB": 0.64, "highest_filled_level": {"over_the_film's_valence_edge_eV": 1.83, "share_on_the_guest": 0.66}, "lowest_empty_level": {"over_the_film's_valence_edge_eV": 3.12, "share_on_the_guest": 0.49}, "atoms_within_3.6_Å_of_the_guest_xyz": "O -1.36 0.12 1.50; O 1.11 -1.00 -1.46; O 1.82 1.26 -0.27; Sc -1.70 1.44 -1.29; O 0.97 -1.68 1.95; Sc 1.52 -2.35 0.09; Sc 0.06 0.47 2.89; Sc -0.65 -1.26 -2.59; Sc -2.66 -1.16 0.57; O -0.90 2.78 0.50; Sc 0.80 2.99 -0.66; O -2.13 -1.98 -1.32; Sc 2.96 -0.01 -1.49; O -0.12 2.33 -2.39; O -0.18 -3.39 0.17; O -3.37 0.54 -0.56; O 1.49 1.80 2.67"}, "cell 2": {"from_its_crystal_eV": 3.44, "film's_bonds_changed": "none", "neighbours_Å": "O 1.93, O 1.98, Sc 2.56, Sc 3.00", "guest's_Bader_charge_e": -0.09, "cell's_moment_μB": 1.0, "guest's_Hirshfeld_moment_μB": 0.73, "highest_filled_level": {"over_the_film's_valence_edge_eV": 1.45, "share_on_the_guest": 0.54}, "lowest_empty_level": {"over_the_film's_valence_edge_eV": 2.7, "share_on_the_guest": 0.63}, "atoms_within_3.6_Å_of_the_guest_xyz": "O 0.18 -0.02 -1.92; O -0.52 0.04 1.90; Sc -1.95 -1.30 1.02; O 2.40 -0.06 1.23; Sc -0.66 -1.98 -1.80; Sc 1.13 1.35 2.13; Sc -1.82 1.02 -1.83; O 0.01 2.70 1.08; Sc 2.24 -1.90 0.59; O 0.93 -2.84 -0.85; O -3.09 -0.37 -0.48; Sc 1.33 1.61 -2.49; O 2.99 0.70 -1.64; O -2.60 2.33 -0.48; O -1.69 -3.14 -0.05"}}}, "+1": {"mean_from_its_crystal_eV": {"r²SCAN": 2.75, "r²SCAN+rVV10": 2.68, "PBEsol": 2.6}, "mean_from_the_free_atom_eV": {"r²SCAN": -4.35, "r²SCAN+rVV10": -4.89, "PBEsol": -5.78, "HSE06": -3.93, "DD-PBE0": -3.95}, "r²SCAN_lowest_sites": {"cell 1": {"from_its_crystal_eV": 2.83, "charge_correction_in_that_eV": 0.04, "film's_bonds_changed": {"broken": {"Sc–O": 3}, "made": {"Sc–O": 3}}, "neighbours_Å": "O 2.01, O 2.06, O 2.07, O 2.09, Sc 3.10", "guest's_Bader_charge_e": 0.39, "cell's_moment_μB": 0, "highest_filled_level": {"over_the_film's_valence_edge_eV": 1.28, "share_on_the_guest": 0.61}, "atoms_within_3.6_Å_of_the_guest_xyz": "O 1.39 0.56 -1.35; O -1.18 1.49 -0.78; O -1.62 -0.35 1.25; O 1.10 -1.77 0.17; Sc -1.29 1.98 1.23; Sc -0.48 -2.24 1.46; O -1.25 -0.85 -2.30; Sc -2.59 -0.89 -0.59; Sc 0.62 2.55 -1.06; O -1.46 -2.69 -0.23; Sc 0.66 0.26 3.01; Sc 2.79 -1.02 -0.92; Sc 0.57 -0.16 -3.07; Sc 0.17 -2.93 -1.43; O 1.89 1.60 2.16; O 0.11 3.45 0.71; O 1.45 -1.95 -2.63"}, "cell 2": {"from_its_crystal_eV": 2.68, "charge_correction_in_that_eV": 0.03, "film's_bonds_changed": {"broken": {"Sc–O": 14}, "made": {"Sc–O": 14}}, "neighbours_Å": "O 1.99, O 2.10, O 2.11, O 2.15, Sc 2.83", "guest's_Bader_charge_e": 0.42, "cell's_moment_μB": 0, "highest_filled_level": {"over_the_film's_valence_edge_eV": 1.56, "share_on_the_guest": 0.65}, "atoms_within_3.6_Å_of_the_guest_xyz": "O 1.49 -0.94 0.93; O -1.74 0.49 -1.07; O 1.16 0.27 -1.74; O -0.89 -0.17 1.95; Sc -2.34 1.23 0.85; Sc -0.46 1.60 -2.28; Sc 0.89 2.60 0.67; Sc 2.55 -1.23 -0.95; Sc 0.37 -1.92 2.43; O -0.86 2.49 1.81; O 0.10 3.29 -1.10; Sc -2.20 -1.10 -2.45; O 1.81 1.72 2.42; O -1.98 -2.71 -1.04; Sc -0.06 1.29 3.27; O 2.72 2.26 -0.43; O 1.56 -2.99 -1.20"}}}, "+2": {"mean_from_its_crystal_eV": {"r²SCAN": 3.1, "r²SCAN+rVV10": 3.03, "PBEsol": 3.07}, "mean_from_the_free_atom_eV": {"r²SCAN": -4.0, "r²SCAN+rVV10": -4.55, "PBEsol": -5.3, "HSE06": -3.71, "DD-PBE0": -3.72}, "r²SCAN_lowest_sites": {"cell 1": {"from_its_crystal_eV": 3.25, "charge_correction_in_that_eV": 0.26, "film's_bonds_changed": {"broken": {"Sc–O": 4}, "made": {"Sc–O": 1}}, "neighbours_Å": "O 2.02, O 2.05, O 2.07, O 2.10, O 2.33", "guest's_Bader_charge_e": 0.81, "cell's_moment_μB": 1.0, "guest's_Hirshfeld_moment_μB": 0.67, "highest_filled_level": {"over_the_film's_valence_edge_eV": 0.85, "share_on_the_guest": 0.55}, "lowest_empty_level": {"over_the_film's_valence_edge_eV": 2.34, "share_on_the_guest": 0.58}, "atoms_within_3.6_Å_of_the_guest_xyz": "O 1.49 0.61 -1.21; O -1.15 1.56 -0.67; O 1.13 -1.70 0.34; O -1.57 -0.37 1.35; O -1.08 -0.91 -1.86; Sc -1.31 2.03 1.32; Sc -0.42 -2.22 1.65; Sc 0.66 2.59 -0.95; Sc -2.75 -1.13 -0.29; Sc 0.68 -0.15 -2.92; O -1.38 -2.78 0.00; Sc 2.87 -1.02 -0.79; Sc 0.23 -2.89 -1.24; O 1.74 1.51 2.24; Sc 0.56 0.32 3.36; O 1.56 -1.93 -2.42; O 0.14 3.46 0.84"}, "cell 2": {"from_its_crystal_eV": 2.95, "charge_correction_in_that_eV": 0.21, "film's_bonds_changed": {"broken": {"Sc–O": 4}, "made": {"Sc–O": 6}}, "neighbours_Å": "O 1.90, O 1.94, O 1.98, O 2.15", "guest's_Bader_charge_e": 0.83, "cell's_moment_μB": 1.0, "guest's_Hirshfeld_moment_μB": 0.67, "highest_filled_level": {"over_the_film's_valence_edge_eV": 1.02, "share_on_the_guest": 0.51}, "lowest_empty_level": {"over_the_film's_valence_edge_eV": 2.19, "share_on_the_guest": 0.59}, "atoms_within_3.6_Å_of_the_guest_xyz": "O -1.17 0.67 -1.34; O 1.57 1.01 -0.56; O 1.39 -1.20 0.75; O -1.83 -0.63 0.93; Sc -0.04 -1.55 2.24; Sc 2.43 -0.74 -1.23; Sc -2.67 1.12 0.05; Sc 1.80 2.26 1.20; O 1.34 -2.51 -1.97; O -0.96 -3.13 1.14; Sc -2.12 -0.56 -2.70; O -1.66 -2.59 -1.72; Sc -2.63 -2.36 0.17"}}}, "+3": {"mean_from_its_crystal_eV": {"r²SCAN": 3.53, "r²SCAN+rVV10": 3.46, "PBEsol": 3.48}, "mean_from_the_free_atom_eV": {"r²SCAN": -3.57, "r²SCAN+rVV10": -4.12, "PBEsol": -4.89, "HSE06": -3.36, "DD-PBE0": -3.37}, "r²SCAN_lowest_sites": {"cell 1": {"from_its_crystal_eV": 3.18, "charge_correction_in_that_eV": 0.55, "film's_bonds_changed": {"broken": {"Sc–O": 5}, "made": {"Sc–O": 4}}, "neighbours_Å": "O 2.03, O 2.07, O 2.09, O 2.09, O 2.12, O 2.18", "guest's_Bader_charge_e": 1.28, "cell's_moment_μB": 0, "highest_filled_level": {"over_the_film's_valence_edge_eV": 0.68, "share_on_the_guest": 0.55}, "lowest_empty_level": {"over_the_film's_valence_edge_eV": 3.55, "share_on_the_guest": 0.39}, "atoms_within_3.6_Å_of_the_guest_xyz": "O 1.48 0.51 -1.30; O -1.21 1.58 -0.58; O -0.87 -0.94 -1.65; O -1.47 -0.53 1.39; O 1.15 -1.75 0.27; O 0.80 1.23 1.62; Sc 0.58 2.40 -1.35; Sc -0.41 -2.34 1.63; Sc -1.08 2.33 1.38; Sc -2.63 -1.24 -0.33; Sc 0.74 -0.30 -3.07; Sc 2.89 -1.03 -0.84; Sc 0.24 -2.92 -1.30; O -1.33 -2.97 -0.02; Sc 0.32 0.21 3.32; O 0.43 3.46 0.34"}, "cell 2": {"from_its_crystal_eV": 3.89, "charge_correction_in_that_eV": 0.56, "film's_bonds_changed": {"broken": {"Sc–O": 4}, "made": {"Sc–O": 6}}, "neighbours_Å": "O 1.83, O 1.93, O 1.95, O 2.07", "guest's_Bader_charge_e": 1.17, "cell's_moment_μB": 2.0, "guest's_Hirshfeld_moment_μB": 1.2, "highest_filled_level": {"over_the_film's_valence_edge_eV": 0.51, "share_on_the_guest": 0.56}, "lowest_empty_level": {"over_the_film's_valence_edge_eV": 1.49, "share_on_the_guest": 0.51}, "atoms_within_3.6_Å_of_the_guest_xyz": "O -1.05 0.76 -1.30; O 1.60 0.97 -0.48; O 1.26 -1.23 0.84; O -1.72 -0.66 0.95; Sc 2.48 -0.75 -1.20; Sc -2.66 1.12 0.19; Sc -0.04 -1.68 2.44; Sc 1.83 2.26 1.29; Sc -2.08 -0.64 -2.60; O -1.63 -2.56 -1.60; O 1.36 -2.52 -1.89; O -0.96 -3.17 1.26; Sc -2.62 -2.40 0.27; O 0.37 3.53 0.53"}}}}, "doubts": ["Some of these results are doubtful; see the notes after them."], "notes_on_the_results": {"doubts": ["At charge −1 in cell 2, the film ends 0.20 eV lower in r²SCAN once the guest is taken out again, and that gain isn't counted."]}, "run_times": ["the guest's starting places, by geometry alone, 2 runs: 5 to 6 s each on 4 vCPUs (AMD EPYC 9755).", "relaxations with a learned potential, and not DFT, 20 runs (106 atoms): 3 to 14 s each on one shared H100.", "relaxations at each charge, in r²SCAN at the searches' cutoff, in our DFT code, 2 runs (106 atoms): 170 to 191 s each on one H100.", "relaxations at each charge, in r²SCAN at the searches' cutoff, in our DFT code, 7 runs (106 atoms): 685 to 1,246 s each on 4 vCPUs (AMD EPYC 9755).", "single points in r²SCAN, then r²SCAN+rVV10, then PBEsol, with the search for lower states, in our DFT code, 12 runs (105 to 106 atoms): 90 to 372 s each on 8 vCPUs (AMD EPYC, AMD EPYC 9755).", "single points in HSE06, then DD-PBE0, with the search for lower states, in our DFT code, 2 runs (105 atoms): 17 to 23 s each on one H200.", "relaxations of the film with the guest taken out, in r²SCAN at the searches' cutoff, in our DFT code, 5 runs (105 atoms): 134 to 509 s each on 4 vCPUs (AMD EPYC 9755).", "single points in r²SCAN, with the search for lower states, in our DFT code, 5 runs (105 atoms): 91 to 347 s each on 8 vCPUs (AMD EPYC 9755).", "single points in HSE06, then DD-PBE0, with the search for lower states, in our DFT code, 10 runs (106 atoms): 28 to 96 s each on one H100.", "the free atom in r²SCAN, in our DFT code (1 atoms): 272 s on 8 vCPUs (AMD EPYC).", "the free atom in r²SCAN+rVV10, in our DFT code (1 atoms): 353 s on 8 vCPUs (AMD EPYC).", "the free atom in PBEsol, in our DFT code (1 atoms): 389 s on 8 vCPUs (AMD EPYC).", "the free atom in HSE06, in our DFT code (1 atoms): 138 s on 8 vCPUs (AMD EPYC).", "the free atom in DD-PBE0, in our DFT code (1 atoms): 111 s on 8 vCPUs (AMD EPYC).", "the guest's own crystal, relaxed in r²SCAN, in our DFT code (1 atoms): 13 s on 8 vCPUs (AMD EPYC).", "the guest's own crystal, relaxed in r²SCAN+rVV10, in our DFT code (1 atoms): 15 s on 8 vCPUs (AMD EPYC).", "the guest's own crystal, relaxed in PBEsol, in our DFT code (1 atoms): 10 s on 8 vCPUs (AMD EPYC)."]}